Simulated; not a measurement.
{"formula": "Ag6TaVS8", "space_group": "P-4m2", "property": "band gap", "method": {"name": "HSE06, without phonons or spin–orbit coupling, but for the values that name the coupling", "program": "dft", "known_error": "In our tests on nine compounds of Cu with an early transition metal, HSE06 was usually too wide, by 0.3 eV on average, and in two such oxides of Ag it was within 0.25."}, "notes": ["Whether the gap is direct is left open, since the calculated cell is nearly 8 copies of a smaller one, whose bands it folds together.", "The change that spin–orbit coupling makes to the gap is from HSE06 made self-consistent with it."], "values": {"band_gap_eV": 1.87, "gap_type": null, "least_direct_gap_eV": null, "band_gap_with_spin_orbit_eV": 1.83}, "structure": {"cell": {"a": 8.437, "c": 5.973}, "sites": [["Ag", "1a", 0, 0, 0], ["Ag", "1b", 0.5, 0.5, 0], ["Ag", "4i", 0.2479, 0.2479, 0.5], ["Ta", "1c", 0.5, 0.5, 0.5], ["V", "1d", 0, 0, 0.5], ["S", "4j", 0.2159, 0, 0.2827], ["S", "4k", 0.2738, 0.5, 0.2752]], "relaxed_in": "r²SCAN+rVV10", "starting_structure": "a calculated one from the Open Quantum Materials Database"}, "ground_state": {"method": "r²SCAN+rVV10", "program": "dft", "energy_above_hull_meV_per_atom": 46, "band_gap_eV": 1.02, "band_gap_with_spin_orbit_eV": 0.97, "magnetic_order": "none"}, "run_times": {"this_property": ["HSE06 single point with band energies (16 atoms, 54 k-points, bands at 4 k-points): 72 s on 16 vCPUs (AMD EPYC).", "HSE06 single point (16 atoms, 8 k-points): 20 s on 16 vCPUs (AMD EPYC).", "HSE06+SOC single point (16 atoms, 8 k-points): 73 s on 16 vCPUs (AMD EPYC).", "Together these used 44 vCPU-minutes."]}}